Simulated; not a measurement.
{"formula": "InSbTe3", "space_group": "R3m", "property": "piezoelectric response", "method": {"name": "r²SCAN+rVV10, from the Berry phases and stresses of strained cells, the Born charges and the vibrations at Γ, at 0 K, with the response to a field in r²SCAN", "program": "dft", "known_error": "In our tests of r²SCAN on three crystals like wurtzite, d₃₃ was 2 to 20% from the measured one, and a soft crystal's coefficients, or those whose electrons' and atoms' parts largely cancel, can be much further off."}, "notes": ["The coefficients are the independent ones of one domain, in Voigt's notation, with x along a and y in the plane of a and b. e is for a held strain, and d for a free crystal.", "The remaining notes are on the crystal's structure and ground state.", "Without spin–orbit coupling, a narrow gap in r²SCAN+rVV10 of a compound of Sb, Te, Hg or Tl can be too wide as well as too narrow.", "With spin–orbit coupling a gap in r²SCAN+rVV10 is usually too narrow, so it needn't be nearer the real one than the gap without."], "caution": "Some of these results are doubtful; see the notes after them.", "values": {"largest_longitudinal_e_C_per_m2": 3.44, "largest_longitudinal_d_pC_per_N": 211, "largest_shear_d_pC_per_N": 443, "size_of_hydrostatic_d_pC_per_N": 22.0, "largest_longitudinal_g_mV_m_per_N": 162, "largest_thickness_coupling_k2_percent": 27.6, "largest_shear_thickness_coupling_k2_percent": 47.1, "largest_clamped_film_e31f_C_per_m2": 4.63, "largest_harvesting_figure_GPa": 16.3, "e_C_per_m2": {"e15": 2.21, "e22": 2.31, "e31": 0.4, "e33": 0.7}, "d_pC_per_N": {"d15": 412, "d22": 82.6, "d31": -0.2, "d33": 22.3}, "elastic_constants_GPa": {"C11": 67.1, "C12": 29.9, "C13": 18.5, "C33": 31.8, "C44": 6.1, "C14": 1.8}}, "structure": {"cell": {"a": 4.277, "c": 30.417}, "sites": [["In", "3a", 0, 0, 0], ["Sb", "3a", 0, 0, 0.205], ["Te", "3a", 0, 0, 0.3826], ["Te", "3a", 0, 0, 0.604], ["Te", "3a", 0, 0, 0.8165]], "relaxed_in": "r²SCAN+rVV10", "starting_structure": "a calculated one, made by putting other elements into a structure from the Materials Project or the Crystallography Open Database and relaxing it with the learned potential PET-OMat"}, "ground_state": {"method": "r²SCAN+rVV10", "program": "dft", "energy_above_hull_meV_per_atom": 15, "magnetic_order": "none"}, "notes_on_the_results": {"notes": ["The longitudinal e is largest in size along (x, y, z) = (0.00, 0.91, 0.42), at +3.44 C/m². Of that, +0.77 comes from the electrons with the atoms held, and +2.67 from the atoms' shifts, to which the vibration at 67 cm⁻¹ (54% Te and 44% Sb, by kinetic energy) gives +2.74.", "A plate's most nearly longitudinal thickness vibration has a coupling k² of up to 27.6%, with the plate's normal along (x, y, z) = (0.00, 0.67, 0.74). Along it, the static permittivity with the cell held is 56.1, and the stiffness against stretching is 37 GPa. A shear thickness vibration's k² is up to 47.1%, with the normal along (x, y, z) = (0.00, −0.98, 0.20). Its motion is along (x, y, z) = (0.00, 0.04, 1.00), with an e of 2.21 C/m² in size and a stiffness at zero field of 6.7 GPa. The static permittivity along that normal is 92.2.", "In a film that its substrate holds in the plane, the transverse coefficient e₃₁,f, which is the charge on its faces for a stretch in the plane, is up to 4.63 C/m² in size, with the film's normal along (x, y, z) = (0.00, 0.98, 0.19). With that normal, e₃₁,f is −4.63 C/m² for a stretch along (x, y, z) = (1.00, 0.00, 0.00), against −2.24 for one across that. Of the −4.63, −0.98 comes from the electrons with the atoms held, and −3.65 from the atoms' shifts, to which the vibration at 67 cm⁻¹ (54% Te and 44% Sb, by kinetic energy) gives −3.79. The harvesting figure e₃₁,f²/ε is up to 16.3 GPa, with the normal along (x, y, z) = (0.00, 0.88, 0.47), where e₃₁,f is 4.13 C/m² in size and the film's relative permittivity is 119.", "In size, the largest longitudinal d is 211 pC/N, along (x, y, z) = (0.00, 0.86, 0.51). The largest voltage coefficient g of a plate with electrodes on its faces, which is d over the free crystal's permittivity, both along its normal, is 162 mV m/N, along (x, y, z) = (0.00, 0.56, 0.83). The largest shear coefficient of any cut is 443 pC/N in size, with the field along a, and the shear in a plane that contains the field. The hydrostatic coefficient, which is the polarisation that an equal pressure on all sides gives, is 22.0 pC/N in size. For a field along the polar axis, in whichever sense gives the larger result, the least of the three principal strain coefficients is −0.2 pC/N. That is no further from zero than its error of 0.8 pC/N, so its sign isn't settled.", "Spin–orbit coupling closes the gap in r²SCAN+rVV10, so these values, which leave it out, may be far off."]}, "run_times": {"this_property": ["r²SCAN+rVV10 finite-difference Γ-point phonons with their ground state (5 atoms, 338 k-points): 35 s on 16 vCPUs (AMD EPYC).", "r²SCAN DFPT permittivity and Born charges with their ground state (5 atoms, 338 k-points, 968-point k-mesh for the density and further k-points of its own for the field's response): 3.9 min on 4 vCPUs (Intel Xeon 6975P-C).", "r²SCAN+rVV10 single point with Berry-phase polarisation, 5 runs (5 atoms, 11×11×11 k-mesh): 31 to 62 s each on 16 vCPUs, summing to 4.5 min.", "Together these used 96 vCPU-minutes."]}}